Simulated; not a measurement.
{"film": "amorphous In–Sn–Zn oxide (In:Sn:Zn = 1:1:1)", "defect": "one added H", "series": "Added H atoms in amorphous In–Sn–Zn oxide (In:Sn:Zn = 1:1:1), from site to site", "method": "Plane-wave PAW DFT in our DFT code, at the one k-point (¼, ¼, ¼) and at the film's own fixed lattice. r²SCAN found the structures, with the middle of a smooth cutoff at 330 eV in the searches and then at 540 eV. HSE06, DD-PBE0 and HISS are single points at those structures, at 510 eV. DD-PBE0 has 1/ε∞ = 0.256 of exact exchange, by the film's calculated ε∞, and HISS is a double range-separated hybrid. An even number of electrons was relaxed without spin, and then tested for a lower magnetic state in r²SCAN, but in the hybrids only at saddles with a narrow gap. \"HSE06, relaxed\" is no single point, but has each structure converged again in HSE06. At each charge DFT relaxed starting structures about the site, and for a full shell that stayed there a learned potential proposed more. The lowest form at the site was taken, which needn't be the lowest in the cell. Where hops were searched, it then settled, step by step, into any lower minimum that it reaches with its electrons kept, either over less than 0.2 eV or, if that minimum is no hop away, by a way no higher than its lowest hop. Values are for the settled form unless they say otherwise. H was searched throughout one sphere, of radius 3.5 Å about an O, so its forms lie at different places. At +1 it's a hydroxyl. At −1 it was searched as H⁻ on metal, and separately as a hydroxyl beside two electrons that metals trap within 4.2 Å of the H, and a level takes the lower of those in each method unless it says otherwise. That second search mostly began by drawing two metals together as the O between them made way, or by making room for a lone pair on any Sn, Sb or Ge. It had no learned potential, hops or settling, so how fast its form arises is unknown, and charge 0 wasn't started from it. A hop moves an O or H by over 1.5 Å to another site, or changes what an H is bonded to. It keeps any trapped electrons at every minimum and saddle on its way, and in r²SCAN has a barrier back of at least 0.15 eV. Its barrier is r²SCAN's highest saddle over the start, with no zero-point energy or correction for images. Where it has several, those within 0.1 eV of that one were tested too, and some lower ones, as where its prefactor is large. Its rate adds the waiting time over any of them that lengthens the wait by a quarter or more in some method. An untested one may still be the slowest. A rate is along that one way, and counts no time in any minimum but the start. A hop's end may fall further. A single hop may be undone, so these aren't the activation energies of diffusion. Climbing-image nudged elastic bands (NEBs) ran towards the likeliest neighbouring minima. A saddle was sought at each hump, and any that converged was relaxed down both sides, until saddles, or NEBs with no hump, joined the two ends, or a few rounds had run. The lowest hops found are given, with each sort of end in turn. Rates are from harmonic transition-state theory with quantum modes and no thermal expansion, times Skodje and Truhlar's tunnelling factor for a parabolic barrier. A prefactor is one saddle's rate divided by exp(−barrier/kT), so it includes the zero-point energy, which the barrier leaves out. Every method's rate has r²SCAN's prefactor, in which any other mode within 15 cm⁻¹ of zero counts as 15. The modes are the whole cell's, at the lower cutoff. Structures and charges are r²SCAN's. A metal counts as bonded to O and to H within 2.65 and 2.45 Å for In, 2.6 and 2.35 Å for Sn and 2.5 and 2.25 Å for Zn. A bond to O is broken or made if it passes that by 0.15 Å on both sides. Coordinates are in Å from the O, the vacant site, the H or the middle of two H.", "film's_making": "The film is modelled by 6 cubic and periodic cells of 150 atoms, with no surface and no hydrogen of their own. They're fully oxidised (In at +3, Sn at +4, Zn at +2), so no cation dopes them, and they have no carriers. A learned potential cooled each from a melt, at 30 K/ps from 1,900 to 700 K, at no pressure. Its cations began mixed at random, and cells so small can't show whether they would separate. 1 more of this film's cells was dropped for beginning to crystallise. r²SCAN relaxed the cells to zero pressure, though a cube keeps a shear stress, mostly of 1 to 2 GPa, and aged them: it put a vacancy (neutral, and +2) or a proton at each O, or a hydride beside each metal atom, relaxed, undid that and relaxed again, and kept forms that were over 0.04 eV lower with no O–O or metal–metal bond. A wider search can still find lower ones. A sputtered or ALD film isn't made so, and its structure may differ.", "known_errors": "A random sample of defects was repeated, across some tens of amorphous oxides of In or Sn with various other cations. At the same structures, 55 r²SCAN barriers differed in VASP by 0.04 eV (root mean square; 5% of their mean). Against the RPA at the same structures, 227 barriers differed by 14% of their mean in r²SCAN, 8% in HSE06, 7% in DD-PBE0 and 18% in HISS (root mean squares). On average r²SCAN's were 7% lower, and HISS's 7% higher. The following tests are of the same methods in amorphous In–Ga–Zn oxides, and not in this film. At 34 sites r²SCAN's search was repeated with twice the effort and another seed. Of their 50 lowest barriers, 37 stayed within 0.05 eV. The rest moved by a median of 24%, and three several-fold, mostly as the defect began in another form. At the full cutoff and with opposite finite differences, 12 hops' r²SCAN prefactors moved by 0.08 of a decade (root mean square; 20%), but the harmonic approximation itself wasn't tested. Converged again in cells eight times as large, in r²SCAN at the lower cutoff, 61 barriers moved by 0.10 eV (root mean square; 12% of their mean), and most where the defect rearranges the film widely. Nine more had saddles whose filled level lay over r²SCAN's conduction edge or within 0.3 eV of it, and at least four of those ionised. Even with their electrons kept at the defect, the nine fell by 25% on average (17% in HSE06 at those structures), and two by over 75%. ", "lab_check": "Nothing that this method gives for defects in this film has been checked against measurements. Against six measured amorphous oxides with Sn or Mg, HSE06's gaps were on average 31% too narrow, and HISS's and DD-PBE0's 12 and 15% off (root mean squares). What follows is of the same method in oxides of In, Ga and Zn alone. We found no measurement of single hops in a film, or of H⁻'s, so only H⁺'s long-range diffusion was tested. For H⁺ in crystalline In₂O₃, HSE06's diffusivity at 450 °C was 6 times the measured one, within our bar of 30 times, but its activation energy was 44% (0.21 eV) too high, which misses our bar of 25%. In amorphous InGaZnO₄, HSE06's diffusivity (a geometric mean of eight cells) was off from four measured ones by a factor of 12 (from the logarithms' root mean square), within the bar of 30, being about 12 times too low at 100 °C and 19 times too high at 400. Its activation energy was 54% (0.44 eV) over the slope through those four, which misses the bar of 25%, and the other methods' were 46 to 68% over. The search was widened after the first comparison, in which HSE06 had a factor of 14 and 61%. The four are from one study, by way of a later paper's figure, of films rich in H whose ratio we took to be 1:1:1, and don't lie on one line: deuterium's slope up to 200 °C is 0.89 eV, and H's from 300 °C is 1.29. In crystalline ZnO, where we set no bar as measured slopes disagree, HSE06's diffusivity at 300 °C was about 85 times two measured ones, which traps may lower. Models of films' anneals and transistors' drift that were built on like calculations have missed their tests against measurements.", "cell": {"atoms": "In20 Sn20 Zn20 O90", "side_Å": 12.39, "film's_density_g/cm³": 6.49}, "site": "cell 6, site 109, an O that was chosen at random, apart from its cell's others", "charges": [{"charge": "+1", "start": {"hydrogen_is": "a hydroxyl", "hydrogen": [{"nearest_O_Å": 0.982, "next_O_Å": 1.96, "between_those_O_Å": 2.83, "nearest_O's_metals": "Zn at 2.04 Å (4 O), Sn at 2.29 Å (6 O), Sn at 2.32 Å (6 O)", "Bader_charge_e": 0.61}]}, "search": "35 relaxations at neighbouring places, 59 NEBs and 72 saddles", "hops": [{"hop": "the proton moves to another O", "saddles_on_the_way": 1, "H_moves_Å": [1.45], "film's_change": {"furthest_move": "O by 0.42 Å", "bonds_broken": "1 Sn–O"}, "saddle": {"its_unstable_mode_moves_most": "H", "hydrogen": [{"nearest_O_Å": 1.226, "next_O_Å": 1.25, "between_those_O_Å": 2.47, "nearest_O's_metals": "In at 2.07 Å (5 O), Sn at 2.07 Å (6 O)", "Bader_charge_e": 0.62}], "atoms_within_3.5_Å_of_the_moving_H_xyz": "H 0.00 0.00 0.00; O 1.04 0.05 0.64; O -1.00 -0.17 -0.72; Zn -1.50 1.72 -1.10; Sn 1.62 -1.93 0.85; O -0.25 -2.34 1.33; Sn -0.33 -1.51 -2.24; O 1.48 -2.01 -1.41; In 2.78 1.06 0.13; O 0.08 2.61 -1.62; Zn -1.34 -1.29 2.50; O -2.57 0.10 2.06; Sn -3.32 -0.09 0.18", "imaginary_wavenumber_cm⁻¹": 968}, "end": {"hydrogen_is": "a hydroxyl", "hydrogen": [{"nearest_O_Å": 0.981, "next_O_Å": 2.04, "between_those_O_Å": 2.97, "nearest_O's_metals": "In at 2.12 Å (5 O), Sn at 2.15 Å (6 O)", "Bader_charge_e": 0.62}]}, "end_over_the_start_eV": {"r²SCAN": 0.4, "HSE06": 0.46, "DD-PBE0": 0.47, "HISS": 0.55, "HSE06, relaxed": 0.48}, "barrier_eV": {"r²SCAN": 0.66, "HSE06": 0.76, "DD-PBE0": 0.77, "HISS": 0.96, "HSE06, relaxed": 0.76}, "barrier's_range_across_methods": {"eV": 0.3, "percent_of_their_mean": 39}, "zero-point_change_eV": -0.16, "rates": {"100 °C": {"prefactor_THz": 620.0, "log10_of_the_rate_per_second": {"r²SCAN": 5.9, "HSE06": 4.6, "DD-PBE0": 4.4, "HISS": 1.8, "HSE06, relaxed": 4.5}, "range_in_decades": 4.1, "H's_rate_over_D's": 4.8}, "250 °C": {"prefactor_THz": 140.0, "log10_of_the_rate_per_second": {"r²SCAN": 7.8, "HSE06": 6.9, "DD-PBE0": 6.7, "HISS": 4.9, "HSE06, relaxed": 6.8}, "range_in_decades": 2.9, "H's_rate_over_D's": 3.1}, "400 °C": {"prefactor_THz": 69.0, "log10_of_the_rate_per_second": {"r²SCAN": 8.9, "HSE06": 8.2, "DD-PBE0": 8.1, "HISS": 6.6, "HSE06, relaxed": 8.1}, "range_in_decades": 2.3, "H's_rate_over_D's": 2.4}}}, {"hop": "the proton moves to another O", "saddles_on_the_way": 1, "H_moves_Å": [2.54], "film's_change": {"furthest_move": "O by 0.52 Å", "move_over_0.5_Å": "1 O", "bonds_broken": "1 Sn–O and 1 Zn–O"}, "saddle": {"its_unstable_mode_moves_most": "H", "hydrogen": [{"nearest_O_Å": 1.209, "next_O_Å": 1.3, "between_those_O_Å": 2.39, "nearest_O's_metals": "Zn at 2.00 Å (4 O), Sn at 2.17 Å (6 O), Sn at 2.26 Å (6 O)", "Bader_charge_e": 0.6}], "atoms_within_3.5_Å_of_the_moving_H_xyz": "H 0.00 0.00 0.00; O -0.03 -0.06 -1.21; O -0.72 0.17 1.07; Sn -2.13 -0.03 -0.38; Zn -0.33 1.89 -1.50; Zn -0.04 -1.25 2.15; O 1.00 -2.21 0.85; O 2.66 0.25 0.77; O -1.81 2.15 -0.31; O -1.97 -2.09 -0.42; Sn 0.86 -1.42 -2.64; Zn -1.43 2.53 1.65; Sn 2.90 -1.83 0.46; O 0.94 -0.16 3.36", "imaginary_wavenumber_cm⁻¹": 1264}, "end": {"hydrogen_is": "a hydroxyl", "hydrogen": [{"nearest_O_Å": 0.972, "next_O_Å": 2.24, "between_those_O_Å": 3.06, "nearest_O's_metals": "Zn at 1.99 Å (4 O), Sn at 2.13 Å (6 O), Zn at 2.44 Å (5 O)", "Bader_charge_e": 0.58}]}, "end_over_the_start_eV": {"r²SCAN": 0.03, "HSE06": -0.1, "DD-PBE0": -0.12, "HISS": -0.36, "HSE06, relaxed": -0.11}, "barrier_eV": {"r²SCAN": 0.88, "HSE06": 0.87, "DD-PBE0": 0.88, "HISS": 0.91, "HSE06, relaxed": 0.86}, "barrier's_range_across_methods": {"eV": 0.05, "percent_of_their_mean": 6}, "zero-point_change_eV": -0.09, "rates": {"100 °C": {"prefactor_THz": 240.0, "log10_of_the_rate_per_second": {"r²SCAN": 2.5, "HSE06": 2.7, "DD-PBE0": 2.5, "HISS": 2.1, "HSE06, relaxed": 2.8}, "range_in_decades": 0.7, "H's_rate_over_D's": 6.9}, "250 °C": {"prefactor_THz": 50.0, "log10_of_the_rate_per_second": {"r²SCAN": 5.2, "HSE06": 5.3, "DD-PBE0": 5.3, "HISS": 4.9, "HSE06, relaxed": 5.5}, "range_in_decades": 0.5, "H's_rate_over_D's": 3.4}, "400 °C": {"prefactor_THz": 25.0, "log10_of_the_rate_per_second": {"r²SCAN": 6.8, "HSE06": 6.9, "DD-PBE0": 6.8, "HISS": 6.6, "HSE06, relaxed": 7.0}, "range_in_decades": 0.4, "H's_rate_over_D's": 2.5}}}, {"hop": "the proton moves to another O", "saddles_on_the_way": 2, "H_moves_Å": [3.34], "film's_change": {"furthest_move": "O by 0.29 Å"}, "saddle": {"its_unstable_mode_moves_most": "H", "hydrogen": [{"nearest_O_Å": 1.167, "next_O_Å": 1.29, "between_those_O_Å": 2.38, "nearest_O's_metals": "Zn at 2.12 Å (6 O), Sn at 2.16 Å (6 O), Sn at 2.17 Å (6 O)", "Bader_charge_e": 0.6}], "atoms_within_3.5_Å_of_the_moving_H_xyz": "H 0.00 0.00 0.00; O -0.02 -0.63 -0.98; O 0.64 0.48 1.02; Sn 1.98 -0.86 -0.20; O -2.32 0.46 0.55; Sn 0.13 1.12 -2.25; Zn -0.96 -2.33 -0.13; Sn -1.11 0.58 2.26; Zn 0.70 2.45 1.00; O 2.21 0.81 -1.43; O -0.20 2.60 -0.91; O 1.18 -2.48 0.67; O -0.93 -1.49 2.22; O -1.90 0.93 -2.47; Zn -3.00 -0.30 -1.23", "imaginary_wavenumber_cm⁻¹": 824}, "end": {"hydrogen_is": "a hydroxyl", "hydrogen": [{"nearest_O_Å": 1.012, "next_O_Å": 1.69, "between_those_O_Å": 2.68, "nearest_O's_metals": "Zn at 2.18 Å (5 O), Sn at 2.20 Å (6 O), Sn at 2.20 Å (6 O)", "Bader_charge_e": 0.61}]}, "end_over_the_start_eV": {"r²SCAN": 0.55, "HSE06": 0.55, "DD-PBE0": 0.55, "HISS": 0.56, "HSE06, relaxed": 0.55}, "barrier_eV": {"r²SCAN": 0.89, "HSE06": 0.87, "DD-PBE0": 0.88, "HISS": 0.92, "HSE06, relaxed": 0.87}, "barrier's_range_across_methods": {"eV": 0.05, "percent_of_their_mean": 5}, "zero-point_change_eV": -0.09, "other_saddles_that_slow_it": [{"over_r²SCAN's_highest_eV": {"r²SCAN": -0.07, "HSE06": -0.08, "DD-PBE0": -0.09, "HISS": -0.13}, "imaginary_wavenumber_cm⁻¹": 428, "zero-point_change_eV": 0.0, "prefactor_THz": {"100 °C": 2.4, "250 °C": 2.5, "400 °C": 2.6}}], "rates": {"100 °C": {"prefactor_THz": 40.0, "log10_of_the_rate_per_second": {"r²SCAN": 1.1, "HSE06": 1.5, "DD-PBE0": 1.5, "HISS": 1.1, "HSE06, relaxed": 1.5}, "range_in_decades": 0.4, "H's_rate_over_D's": 2.1}, "250 °C": {"prefactor_THz": 15.0, "log10_of_the_rate_per_second": {"r²SCAN": 4.2, "HSE06": 4.5, "DD-PBE0": 4.5, "HISS": 4.2, "HSE06, relaxed": 4.5}, "range_in_decades": 0.3, "H's_rate_over_D's": 1.9}, "400 °C": {"prefactor_THz": 8.6, "log10_of_the_rate_per_second": {"r²SCAN": 6.0, "HSE06": 6.2, "DD-PBE0": 6.2, "HISS": 5.9, "HSE06, relaxed": 6.2}, "range_in_decades": 0.2, "H's_rate_over_D's": 1.7}}, "notes": ["Its rates, and H's over D's (in r²SCAN), count the other saddle given too, while the barrier and the prefactor beside them are those of r²SCAN's highest alone. A height over it is from single points at both saddles, as the search left them, with spin tested only at a narrow gap. Relaxed HSE06 takes HSE06's."]}], "notes": ["It also shifts to and from a neighbouring place, over less than 0.2 eV and with too low a barrier back to count as a hop."]}, {"charge": "−1", "start": {"hydrogen_is": "H on metal", "hydrogen": [{"nearest_O_Å": 2.453, "its_metals": "Zn at 1.76 Å (3 O), In at 1.83 Å (5 O), In at 2.45 Å (6 O)", "Bader_charge_e": -0.47}]}, "search": "22 relaxations at neighbouring places, 12 NEBs and 16 saddles", "ionising": "It can give electrons to the conduction band, as it becomes a hydroxyl. In r²SCAN the lowest such way found has its top 0.97 eV over the start. That is only an upper bound, and has no rate, since the band lies well over its true edge at this k-point.", "hops": [{"hop": "H moves among the metals", "saddles_on_the_way": 1, "H_moves_Å": [2.89], "film's_change": {"furthest_move": "O by 0.74 Å", "move_over_0.5_Å": "2 O and 1 Zn", "bonds_broken": "1 Sn–O and 2 Zn–O", "bonds_made": "2 Zn–O"}, "saddle": {"its_unstable_mode_moves_most": "H", "hydrogen": [{"nearest_O_Å": 2.256, "its_metals": "Zn at 1.69 Å (4 O), In at 2.24 Å (6 O)", "Bader_charge_e": -0.38}], "atoms_within_3.5_Å_of_the_moving_H_xyz": "H 0.00 0.00 0.00; Zn 0.86 -0.09 -1.45; In -1.70 -1.34 -0.57; O 0.48 -1.92 -1.07; O -0.16 2.32 0.34; O -2.57 0.47 0.08; O 0.90 -0.19 2.46; O -0.70 1.02 -2.36; In 1.84 2.27 -0.49; Sn 0.22 1.75 2.40; Sn -1.90 2.22 -0.65; O 2.86 0.54 -1.36; O 2.15 2.13 1.61; In 2.01 -2.79 0.08", "imaginary_wavenumber_cm⁻¹": 346}, "end": {"hydrogen_is": "H on metal", "hydrogen": [{"nearest_O_Å": 2.456, "its_metals": "Zn at 1.61 Å (4 O), In at 1.92 Å (6 O)", "Bader_charge_e": -0.39}]}, "end_over_the_start_eV": {"r²SCAN": -0.19, "HSE06": -0.2, "DD-PBE0": -0.2, "HISS": -0.24, "HSE06, relaxed": -0.21}, "barrier_eV": {"r²SCAN": 0.74, "HSE06": 0.88, "DD-PBE0": 0.89, "HISS": 1.1, "HSE06, relaxed": 0.88}, "barrier's_range_across_methods": {"eV": 0.36, "percent_of_their_mean": 40}, "zero-point_change_eV": -0.1, "rates": {"100 °C": {"prefactor_THz": 170.0, "log10_of_the_rate_per_second": {"r²SCAN": 4.2, "HSE06": 2.3, "DD-PBE0": 2.2, "HISS": -0.7, "HSE06, relaxed": 2.4}, "range_in_decades": 4.9, "H's_rate_over_D's": 1.6}, "250 °C": {"prefactor_THz": 100.0, "log10_of_the_rate_per_second": {"r²SCAN": 6.9, "HSE06": 5.5, "DD-PBE0": 5.4, "HISS": 3.4, "HSE06, relaxed": 5.5}, "range_in_decades": 3.5, "H's_rate_over_D's": 1.4}, "400 °C": {"prefactor_THz": 80.0, "log10_of_the_rate_per_second": {"r²SCAN": 8.4, "HSE06": 7.3, "DD-PBE0": 7.2, "HISS": 5.6, "HSE06, relaxed": 7.3}, "range_in_decades": 2.7, "H's_rate_over_D's": 1.3}}}, {"hop": "H moves among the metals", "saddles_on_the_way": 2, "H_moves_Å": [3.89], "film's_change": {"furthest_move": "O by 1.26 Å", "move_over_0.5_Å": "3 O and 1 Zn", "bonds_broken": "2 Sn–O and 2 Zn–O", "bonds_made": "1 In–O and 3 Zn–O"}, "saddle": {"its_unstable_mode_moves_most": "H", "hydrogen": [{"nearest_O_Å": 1.958, "its_metals": "In at 1.73 Å (5 O)", "Bader_charge_e": -0.33}], "atoms_within_3.5_Å_of_the_moving_H_xyz": "H 0.00 0.00 0.00; In -0.39 -1.07 1.30; O 1.09 1.38 -0.85; Zn 2.38 0.18 0.04; O 0.38 -1.79 -1.61; O -1.24 0.82 2.01; O 1.94 -1.44 0.84; O -2.35 -1.06 0.29; Sn 1.05 0.04 -2.47; Sn -0.46 2.50 1.22; In -1.83 -1.49 -1.68; O -0.96 -0.05 -2.97; O -2.07 2.39 -0.02; O 1.38 2.11 1.97; Zn -3.05 0.85 0.93; O -0.07 -3.19 1.12; Sn 1.41 -3.11 -0.41", "imaginary_wavenumber_cm⁻¹": 110}, "end": {"hydrogen_is": "H on metal", "hydrogen": [{"nearest_O_Å": 2.198, "its_metals": "Sn at 1.76 Å (5 O)", "Bader_charge_e": -0.4}]}, "end_over_the_start_eV": {"r²SCAN": 0.4, "HSE06": 0.39, "DD-PBE0": 0.38, "HISS": 0.4, "HSE06, relaxed": 0.33}, "barrier_eV": {"r²SCAN": 1.2, "HSE06": 1.23, "DD-PBE0": 1.24, "HISS": 1.41, "HSE06, relaxed": 1.23}, "barrier's_range_across_methods": {"eV": 0.2, "percent_of_their_mean": 16}, "zero-point_change_eV": -0.04, "other_saddles_that_slow_it": [{"over_r²SCAN's_highest_eV": {"r²SCAN": -0.06, "HSE06": 0.02, "DD-PBE0": 0.02, "HISS": 0.12}, "imaginary_wavenumber_cm⁻¹": 95, "zero-point_change_eV": -0.1, "prefactor_THz": {"100 °C": 330.0, "250 °C": 210.0, "400 °C": 180.0}}], "rates": {"100 °C": {"prefactor_THz": 4.5, "log10_of_the_rate_per_second": {"HSE06": -3.9, "DD-PBE0": -4.1, "HISS": -6.5, "HSE06, relaxed": -4.0}, "range_in_decades": 2.6, "H's_rate_over_D's": 1.2}, "250 °C": {"prefactor_THz": 3.7, "log10_of_the_rate_per_second": {"HSE06": 0.8, "DD-PBE0": 0.6, "HISS": -1.1, "HSE06, relaxed": 0.7}, "range_in_decades": 1.8, "H's_rate_over_D's": 1.1}, "400 °C": {"prefactor_THz": 3.5, "log10_of_the_rate_per_second": {"HSE06": 3.3, "DD-PBE0": 3.3, "HISS": 1.9, "HSE06, relaxed": 3.3}, "range_in_decades": 1.4, "H's_rate_over_D's": 1.1}}, "notes": ["At the saddle, in r²SCAN, the highest filled level lies over the conduction edge or within 0.3 eV of it, so in a larger cell the band may take its electrons.", "Its rates, and H's over D's (in r²SCAN), count the other saddle given too, while the barrier and the prefactor beside them are those of r²SCAN's highest alone. A height over it is from single points at both saddles, as the search left them, with spin tested only at a narrow gap. Relaxed HSE06 takes HSE06's."]}]}], "note_on_the_runs": "A run of rough relaxations has up to four, with the time of all and the steps of the longest.", "run_times": ["rough r²SCAN relaxations of a search, in our DFT code, 16 runs (151 atoms): 166 to 1,658 s each on 4 vCPUs (AMD EPYC, Intel Xeon).", "rough r²SCAN bands, with their saddles and descents, in our DFT code, 71 runs (151 atoms): 214 to 8,514 s each on 4 vCPUs (AMD EPYC, Intel Xeon).", "r²SCAN saddle search and single point, in our DFT code, 6 runs (151 atoms): 197 to 624 s each on 8 vCPUs (AMD EPYC, Intel Xeon).", "single points in HSE06, DD-PBE0, HISS, with the search for lower states, in our DFT code, 10 runs (151 atoms): 36 to 132 s each on one H100.", "HSE06 saddle search and single point, in our DFT code, 5 runs (151 atoms): 30 to 41 s each on one H100.", "r²SCAN relaxation and single point, in our DFT code, 5 runs (151 atoms): 121 to 300 s each on 8 vCPUs (AMD EPYC, Intel Xeon).", "HSE06 relaxation and single point, in our DFT code, 5 runs (151 atoms): 22 to 41 s each on one H100.", "the whole cell's rough r²SCAN force constants, by finite differences, in our DFT code, 9 runs (151 atoms): 148 to 214 s each on one H100.", "single points in r²SCAN, HSE06, DD-PBE0, HISS, with the search for lower states, in our DFT code, 5 runs (151 atoms): 42 to 94 s each on one H100."]}